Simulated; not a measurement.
{"series": "Al(C2H5)2* + RuCl4* → Al(C2H5)2Cl* + RuCl3*, on the clean faces of conductors", "what_changes": "the face", "about": "These values are gathered from the members' own records, and the series may have further members that aren't given here. A pair of members is compared in the methods that have both. The methods disagree on it if two put it in opposite orders, each by more than any stated margin, and it's otherwise too close to tell if one is within that margin. Signs are counted likewise. A percentage is null where the mean size is within the margin. Agreement between methods doesn't show that they're right.", "quantities": [{"quantity": "the reaction's energy, in eV", "methods_and_checks": ["Plane-wave PAW DFT. rev-vdW-DF2 made the structures and vibrations, from starts that learned potentials proposed, and r²SCAN+rVV10, optB88-vdW and RPBE are single points on those structures. optB88-vdW is close kin to rev-vdW-DF2, so their agreement shows little, and RPBE has no dispersion, so it binds large fragments too weakly. A star marks what is adsorbed. Each fragment is alone in its cell on a clean face, where a film that grows is crowded and rough. Energies are electronic, with no zero-point energy unless they say so. Against 9 binding energies of H, O and small molecules on Ru, Rh and Ir, derived from measurements, the mean absolute error was 0.33 eV (29% of the mean size) in rev-vdW-DF2, 0.49 (43%) in r²SCAN+rVV10, 0.33 (29%) in optB88-vdW and 0.29 (25%) in RPBE. In rev-vdW-DF2, all of them were too strong. RPBE's error is mostly that of NH₃ and two alkanes, which it binds too weakly or not at all. In rev-vdW-DF2, 7 differences between them of over 0.2 eV (0.61 on average) were 25% off, and 100% had the right sign. So rev-vdW-DF2 missed our pass mark (0.2 eV and 25%, with differences under 50% off and 85% right in sign). Trends between faces are barely tested. No measured case had a halogen, a precursor or a large ligand, or was on Mo or a compound. In all 26 whole reactions that were checked against tabulated enthalpies (of metal halides, carbonyls and RuO₄), all four methods put the way from the gaseous precursor to the film too far uphill, by a mean 1.6 to 1.9 eV a molecule (47% to 57% of the mean size). Their spread doesn't show this error, and how it's shared among the steps is unknown."], "members": [{"member": "RuAl(100)", "note": "RuCl3* is 0.34 eV higher in rev-vdW-DF2 in the lowest pose found with no bond past the usual limit.", "rev-vdW-DF2": -0.77, "r²SCAN+rVV10": -0.66, "optB88-vdW": -0.82, "RPBE": -0.79}, {"member": "RuAl(110)", "rev-vdW-DF2": 0.17, "r²SCAN+rVV10": 0.14, "optB88-vdW": 0.21, "RPBE": 0.49}], "agreement": {"margin": 0.05, "all methods but RPBE": {"on_each_member's_sign": {"agree": 2, "disagree": 0}, "on_each_pair's_order": {"agree": 1, "disagree": 0}}, "all methods": {"on_each_member's_sign": {"agree": 2, "disagree": 0}, "on_each_pair's_order": {"agree": 1, "disagree": 0}}, "r²SCAN+rVV10 against rev-vdW-DF2": {"on_each_member's_sign": {"agree": 2, "disagree": 0}, "on_each_pair's_order": {"agree": 1, "disagree": 0}, "mean_difference": 0.04, "mean_absolute_difference_as_percent_of_the_mean_size": 14.9, "mean_absolute_difference_in_changes_between_members_as_percent_of_their_mean_size": 14.9}, "optB88-vdW against rev-vdW-DF2": {"on_each_member's_sign": {"agree": 2, "disagree": 0}, "on_each_pair's_order": {"agree": 1, "disagree": 0}, "mean_difference": -0.005, "mean_absolute_difference_as_percent_of_the_mean_size": 9.6, "mean_absolute_difference_in_changes_between_members_as_percent_of_their_mean_size": 9.6}, "RPBE against rev-vdW-DF2": {"on_each_member's_sign": {"agree": 2, "disagree": 0}, "on_each_pair's_order": {"agree": 1, "disagree": 0}, "mean_difference": 0.15, "mean_absolute_difference_as_percent_of_the_mean_size": 36.2, "mean_absolute_difference_in_changes_between_members_as_percent_of_their_mean_size": 36.2}}}, {"quantity": "the barrier, as the rise from the reactants to the highest of them, the top and the products, in eV", "methods_and_checks": ["Plane-wave PAW DFT. rev-vdW-DF2 made the structures and vibrations, from starts that learned potentials proposed, and r²SCAN+rVV10, optB88-vdW and RPBE are single points on those structures. optB88-vdW is close kin to rev-vdW-DF2, so their agreement shows little, and RPBE has no dispersion, so it binds large fragments too weakly. A star marks what is adsorbed. Each fragment is alone in its cell on a clean face, where a film that grows is crowded and rough. Energies are electronic, with no zero-point energy unless they say so. Against 15 barriers of small molecules on Ru, Rh, Ir and NiAl, derived from measurements (three are those of functionals that match molecular beams, one of them RPBE), the mean absolute error was 0.41 eV (46% of the mean size) in rev-vdW-DF2, 0.50 (55%) in r²SCAN+rVV10, 0.35 (39%) in optB88-vdW and 0.16 (18%) in RPBE. On average rev-vdW-DF2 put the 7 from the gas 0.56 eV (77%) too low, the 5 splittings on the surface 0.29 eV (31%) too low and the 3 recombinations 0.28 eV (22%) too high. In rev-vdW-DF2, 29 differences between them of over 0.2 eV (0.87 on average) were 58% off, and 86% had the right sign. So rev-vdW-DF2 missed our pass mark (0.2 eV and 25%, with differences under 50% off and 85% right in sign). RPBE met it. Trends between faces are barely tested. No measured case had a halogen, a precursor or a large ligand, or was on Mo or a silicide. In all 26 whole reactions that were checked against tabulated enthalpies (of metal halides, carbonyls and RuO₄), all four methods put the way from the gaseous precursor to the film too far uphill, by a mean 1.6 to 1.9 eV a molecule (47% to 57% of the mean size). Their spread doesn't show this error, and how it's shared among the steps is unknown."], "members": [{"member": "RuAl(100)", "note": "RuCl3* is 0.34 eV higher in rev-vdW-DF2 in the lowest pose found with no bond past the usual limit.", "rev-vdW-DF2": 0.13, "r²SCAN+rVV10": 0.28, "optB88-vdW": 0.08, "RPBE": 0.42}, {"member": "RuAl(110)", "rev-vdW-DF2": 0.51, "r²SCAN+rVV10": 0.46, "optB88-vdW": 0.55, "RPBE": 0.87}], "agreement": {"margin": 0.05, "all methods but RPBE": {"on_each_member's_sign": {"agree": 2, "disagree": 0}, "on_each_pair's_order": {"agree": 1, "disagree": 0}}, "all methods": {"on_each_member's_sign": {"agree": 2, "disagree": 0}, "on_each_pair's_order": {"agree": 1, "disagree": 0}}, "r²SCAN+rVV10 against rev-vdW-DF2": {"on_each_member's_sign": {"agree": 2, "disagree": 0}, "on_each_pair's_order": {"agree": 1, "disagree": 0}, "mean_difference": 0.05, "mean_absolute_difference_as_percent_of_the_mean_size": 31.2, "mean_absolute_difference_in_changes_between_members_as_percent_of_their_mean_size": 52.6}, "optB88-vdW against rev-vdW-DF2": {"on_each_member's_sign": {"agree": 2, "disagree": 0}, "on_each_pair's_order": {"agree": 1, "disagree": 0}, "mean_difference": -0.005, "mean_absolute_difference_as_percent_of_the_mean_size": 14.1, "mean_absolute_difference_in_changes_between_members_as_percent_of_their_mean_size": 23.7}, "RPBE against rev-vdW-DF2": {"on_each_member's_sign": {"agree": 2, "disagree": 0}, "on_each_pair's_order": {"agree": 1, "disagree": 0}, "mean_difference": 0.325, "mean_absolute_difference_as_percent_of_the_mean_size": 101.6, "mean_absolute_difference_in_changes_between_members_as_percent_of_their_mean_size": 18.4}}}]}